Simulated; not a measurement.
{"material": "amorphous In₆₈Al₂₀Si₆Sn₆ oxide", "nominal_atomic_percent": {"Al": 7.81, "In": 26.56, "O": 60.94, "Si": 2.34, "Sn": 2.34}, "how_its_cells_were_made": "The learned potential PET-MAD-S 1.6 cooled 6 melts of about 99 atoms (starting temperature 3200 to 3500 K) at 69 to 78 K/ps, with its pressure corrected to DFT's, to 45% of their starting temperature, and then to 300 K in a few ps. VASP, in r²SCAN+rVV10 without spin, then relaxed each glass's atoms and volume at 0 K. Springs kept the hot anions from pairing. So fast a quench leaves more disorder than a real glass has, and the composition may really crystallise or unmix.", "cell": "Number 6 of 6. One cell's values scatter about the glass's.", "atoms_in_the_cell": {"Al": 7, "In": 27, "O": 61, "Si": 3, "Sn": 2}, "structure": {"method": "A learned potential's quench, last relaxed in r²SCAN+rVV10 by our DFT code.", "cubic_cell_side_angstrom": 10.804, "positions_angstrom": {"Al": [[3.41, 9.45, 5.06], [5.28, 7.32, 3.67], [1.71, 0.89, 4.19], [0.32, 9.18, 5.28], [8.45, 0.41, 4.1], [1.2, 3.41, 2.33], [3.94, 2.7, 7.89]], "In": [[6.4, 9.23, 6.23], [7.72, 6.75, 1.08], [6.17, 5.35, 6.41], [6.1, 7.58, 9.23], [8.51, 8.17, 3.79], [9.23, 3.94, 1.34], [6.31, 1.07, 9.03], [9.71, 1.73, 9.91], [3.97, 1.36, 0.78], [0.21, 7.47, 0.57], [9.3, 6.74, 6.62], [8.69, 9.28, 8.91], [1.32, 1.02, 7.5], [6.29, 3.36, 3.03], [3.97, 10.06, 8.55], [8.35, 10.02, 1.03], [1.82, 2.93, 10.18], [5.41, 0.08, 3.43], [3.29, 6.25, 9.49], [0.64, 5.63, 4.34], [9.11, 3.3, 4.73], [3.46, 3.58, 4.81], [3.45, 5.4, 1.78], [6.08, 4.01, 10.68], [6.15, 2.07, 5.98], [3.41, 8.66, 1.03], [3.33, 7.02, 6.43]], "O": [[1.82, 2.63, 3.83], [0.79, 0.44, 2.8], [5.09, 2.05, 4.14], [2.29, 2.73, 6.59], [7.34, 4.67, 1.72], [0.98, 0.08, 5.62], [2.12, 6.73, 0.39], [4.76, 3.69, 6.53], [8.41, 9.99, 6.95], [0.31, 2.86, 8.67], [4.19, 10.4, 1.87], [5.33, 2.97, 9.09], [7.02, 5.8, 10.05], [1.62, 5.14, 2.65], [9.36, 8.1, 1.78], [8.47, 3.44, 10.11], [7.42, 8.51, 10.71], [7.69, 1.73, 7.53], [4.14, 8.26, 9.9], [8.25, 2.01, 3.23], [2.18, 5.34, 5.83], [8.02, 5.01, 7.29], [1.92, 0.82, 0.37], [7.54, 7.55, 5.63], [5.07, 8.98, 4.36], [4.89, 6.4, 7.91], [4.92, 6.47, 5.17], [10.24, 7.24, 4.75], [2.76, 3.26, 1.22], [1.36, 9.2, 1.23], [5.75, 2.38, 1.2], [10.7, 8.5, 9.52], [4.56, 4.56, 3.33], [6.87, 0.22, 5.1], [10.47, 4.43, 5.83], [9.64, 9.81, 4.38], [6.22, 9.47, 8.28], [10.21, 0.14, 0.56], [8.33, 7.32, 8.42], [4.84, 1.08, 7.32], [0.17, 2.95, 0.83], [9.61, 5.84, 0.23], [8.07, 0.32, 9.99], [3.3, 0.21, 4.41], [1.84, 9.91, 8.33], [9.3, 1.34, 5.55], [6.86, 7.22, 2.91], [7.5, 10.21, 2.84], [10.27, 4.07, 3.15], [1.99, 8.41, 4.98], [4.87, 0.17, 10.15], [10.08, 0.61, 8.1], [10.57, 5.67, 8.19], [2.0, 7.3, 8.11], [2.85, 1.65, 8.88], [4.04, 7.32, 2.46], [4.58, 5.43, 0.09], [7.11, 3.85, 5.02], [4.06, 9.06, 6.67], [10.77, 8.55, 6.94], [2.62, 4.38, 8.71]], "Si": [[0.89, 10.77, 1.27], [8.87, 0.73, 6.99], [0.94, 8.54, 8.25]], "Sn": [[8.8, 5.32, 9.15], [1.06, 4.31, 7.33]]}}, "density": {"method": "The volume that VASP's r²SCAN+rVV10 gave after the learned potential's quench.", "known_error": "It was 4% from the measured density (root mean square) in 45 oxide glasses and dense films.", "g_per_cm3": 6.04}, "thermal_conductivity": {"method": "Calculated by the harmonic theory of Allen and Feldman, in r²SCAN+rVV10 without spin, by our plane-wave PAW DFT code. That relaxed the cell's atoms again at its volume, to 0.003 eV/Å, and found its force constants by perturbation theory, at 500 eV and Γ. They were interpolated to 4×4×4 wavevectors, with the long-ranged forces of the Born charges. A mode's diffusivity sums its couplings to the others by the heat flux, and we gave that sum's delta function a Gaussian's standard deviation of 1.2 meV, which is four spacings of the lower half of the modes. The modes have Bose–Einstein statistics, and the structure is frozen at every temperature. Anharmonicity, the long free paths of sound waves, any electrons' heat and a film's interfaces are left out.", "known_error": "It usually reads low, and it failed its check on films. For about 55 bulk oxide glasses at room temperature, it gave a median 0.8 of the measured value, and 0.65 to 1.1 for eight in ten. About a quarter of those were measured as diffusivities, which we multiplied by our own heat capacities. For 19 oxide and nitride films the median was 0.8 too, but that range was 0.5 to 1.6, and it predicted the changes between one laboratory's films no better than assuming none. In–Zn and In–Ga–Zn oxides read 0.45 to 0.75, and no oxide of Hf or Zr could be checked. Other temperatures are nearly unchecked, and the cold values can be much lower still, as Si₃N₄'s was at 100 K.", "at_300_k_w_per_m_k": 0.789, "along_x_y_and_z_at_300_k_w_per_m_k": [0.783, 0.73, 0.853], "by_temperature_w_per_m_k": {"100 K": 0.427, "150 K": 0.57, "200 K": 0.671, "250 K": 0.74, "300 K": 0.789, "400 K": 0.848, "500 K": 0.88, "600 K": 0.899}}, "dielectric_response": {"method": "Perturbation theory in r²SCAN+rVV10 by our DFT code, on a shifted 2×2×2 mesh, with the ions' part from the harmonic modes at Γ. One soft mode can dominate that part in a cell.", "known_error": "These weren't themselves checked against measurements. In 356 oxide cells both constants were a median 2% above those of a method in VASP, whose static constant erred by about 25% against measured oxides. That one was 1.6 to 1.8 times too high for five of nine films with much La or Zr, and only 0.4 to 0.6 of the four highest measured constants, those of Nb₂O₅, SrTa₂O₆, LaLuO₃ and a bismuth borate.", "electronic_dielectric_constant": 3.97, "static_dielectric_constant": 14.2, "mean_born_charges_e": {"Al": 2.89, "In": 3.24, "O": -2.06, "Si": 3.33, "Sn": 3.97}}, "run_times": ["r²SCAN+rVV10 relaxation, perturbation theory with a field and Allen–Feldman sums in our DFT code (100 atoms): 625 s on 16 vCPUs (AMD EPYC)."]}